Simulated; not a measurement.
{"formula": "TaAl14", "space_group": "P4_2/mnm", "property": "Bader charges", "method": {"name": "r²SCAN, with Bader's analysis of the density", "program": "our DFT code", "known_error": "In our tests on over 100 crystals, our DFT code's and VASP's mean charges of an element differed by 0.01 e in the median, and by about 0.3 e at most, in perchlorates, where our DFT code's match a calculation with all the electrons."}, "notes": ["Sites are numbered by element in the order of the structure's list, and are given only where an element's atoms differ by 0.05 e or more.", "A Bader charge is not an oxidation state: in a salt it's usually smaller, and in an alloy it also counts how the atoms share the space.", "Our own script averages the atoms' charges, and gives any maximum of the density on a bond between two like atoms of a non-metal or metalloid to those atoms.", "Electrons between the atoms, as in an electride, count as an atom's unless the density has a maximum there.", "The values leave out spin–orbit coupling."], "structure": {"cell": {"a": 9.685, "c": 5.224}, "sites": [["Ta", "2a", 0, 0, 0], ["Al", "4f", 0.4034, 0.4034, 0], ["Al", "8i", 0.0746, 0.7309, 0], ["Al", "8i", 0.1298, 0.4563, 0], ["Al", "8j", 0.1756, 0.1756, 0.2503]], "relaxed_in": "r²SCAN", "starting_structure": "a calculated one from the Open Quantum Materials Database"}, "values": {"mean_charges_e": {"Ta": -1.39, "Al": 0.1}, "charges_of_unlike_sites_e": {"Al1": 0.52, "Al2": 0.13, "Al3": -0.12, "Al4": 0.08}, "mean_basin_volumes_Å3": {"Ta": 24.5, "Al": 15.7}}, "ground_state": {"method": "r²SCAN", "program": "our DFT code", "energy_above_hull_meV_per_atom": 106, "magnetic_order": "none"}, "run_times": {"this_property": ["Our DFT code, r²SCAN single point with Bader charges (30 atoms, 180 k-points): 1.9 min on 16 vCPUs (Intel Xeon)."]}}